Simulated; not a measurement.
{"formula": "MnInGaO4", "space_group": "Imma", "property": "lattice thermal conductivity", "of": {"temperature_K": 300}, "method": {"name": "the phonons' Boltzmann equation with three-phonon, four-phonon and isotope scattering but none by spins, and wave-like tunnelling between branches, on forces from r²SCAN+U", "program": "The DFT code, phono3py 4.13 and FourPhonon 1.3, with our own scripts for the force constants", "known_error": "In our test of r²SCAN near 300 K on 44 crystals that are bonded in three dimensions, it lay typically 13% above single crystals' measured values and 50% above polycrystals', and one in ten was off by a factor of 2. None of those was a metal or a magnet, or held hydrogen."}, "notes": ["The conductivity is a mean over directions, for the perfect lattice as it is at 0 K, whether or not that survives to this temperature.", "The forces are those of the antiferromagnetic state that was calculated, at 0 K. Heat that the spins carry is left out, and so is their scattering of phonons. That scattering would lower the lattice's part, above all where the spins are disordered. In our test at 300 K, MnF₂, MnO and MnTe, and NiO and Fe₂O₃ with a U, came out at 0.7 to 1.4 times their measured conductivities, but Cr₂O₃ at 3.4 times.", "The strongest bonds set the cubic forces' share, which says little of a loosely held atom.", "The carriers' medians are weighted by the heat that each mode carries, and that of the free path needn't be the product of the other two. These medians follow whichever modes still carry the heat, so more scattering can raise them.", "Branches are counted from the lowest at each wavevector.", "The phonons' mesh has 630 wavevectors, and a listed mode's share of the heat is that of all its equivalent wavevectors together. The modes nearest Γ also stand for the longer waves that the mesh misses, so their shares, and those of the lowest frequencies, depend on the mesh.", "Tunnelling between branches is in the conductivity, and is left out of the shares of the heat and of the medians.", "The crystal is taken as perfectly ordered, and any mixing of its elements on one kind of site, as in a solid solution, would usually lower the conductivity, and greatly if their masses differ widely.", "The heat capacity and the diffusivity too are the vibrations' alone.", "Wavevectors q are in the reciprocal axes of the conventional cell.", "The remaining notes are on the crystal's structure and ground state.", "In our tests on oxides of divalent Mn or Ni, the gap in r²SCAN with a U was mostly too narrow, by up to 1.8 eV.", "r²SCAN+U can choose the wrong magnetic order, or give one to a crystal that really has none."], "caution": "Some of these results are doubtful; see the notes after them.", "structure": {"cell": {"a": 6.041, "b": 6.292, "c": 8.705}, "sites": [["Mn", "4c", 0.25, 0.25, 0.25], ["In", "4a", 0, 0, 0], ["Ga", "4e", 0, 0.25, 0.633], ["O", "8h", 0, -0.001, 0.2484], ["O", "8i", 0.2494, 0.25, 0.9986]], "relaxed_in": "r²SCAN+U (U = 1.7 eV on Mn)", "starting_structure": "a calculated one from the Alexandria database"}, "values": {"conductivity_W_per_m_K": 19, "conductivity_by_axis_W_per_m_K": {"a": 19, "b": 20, "c": 18}, "isotopically_pure_conductivity_W_per_m_K": 19, "conductivity_in_100_nm_grains_W_per_m_K": 8.0, "conductivity_by_axis_within_one_100_nm_grain_W_per_m_K": {"a": 7.6, "b": 8.8, "c": 7.5}, "frequency_below_which_heat_is_carried_in_100_nm_grains_cm-1": {"50%": 91, "90%": 234}, "percent_of_heat_by_the_lowest_three_branches_in_100_nm_grains": 61, "lattice_thermal_diffusivity_mm2_per_s": 6.9, "isochoric_heat_capacity_MJ_per_m3_K": 2.78, "heat_carriers": {"median_free_path_nm": 170, "median_speed_km_per_s": 3.3, "median_lifetime_ps": 44, "percent_of_heat_capacity_that_carries_half_the_heat": 0.41}, "frequency_below_which_heat_is_carried_cm-1": {"50%": 62, "90%": 145}, "percent_of_heat_by_frequency_cm-1": {"0 to 25": 5, "25 to 50": 34, "50 to 75": 25, "75 to 100": 15, "100 to 125": 8, "125 to 150": 4, "150 to 175": 3, "175 to 200": 1, "200 to 225": 1, "over 225": 4}, "percent_of_heat_by_branch": {"1": 22, "2": 36, "3": 22, "4": 2, "5": 2, "6": 5, "7 to 42": 11}, "modes_that_carry_the_most_heat": [{"branch": 3, "at": "q = (1/9, 0, 0)", "equivalent_wavevectors": 2, "frequency_cm-1": 40, "speed_km_per_s": 6.4, "lifetime_ps": 170, "percent_of_heat": 4.4}, {"branch": 2, "at": "q = (0, 1/7, 0)", "equivalent_wavevectors": 2, "frequency_cm-1": 28, "speed_km_per_s": 3.6, "lifetime_ps": 310, "percent_of_heat": 3.5}, {"branch": 2, "at": "q = (0, 0, 1/5)", "equivalent_wavevectors": 2, "frequency_cm-1": 28, "speed_km_per_s": 3.6, "lifetime_ps": 280, "percent_of_heat": 3.2}, {"branch": 2, "at": "q = (1/9, 0, 0)", "equivalent_wavevectors": 2, "frequency_cm-1": 21, "speed_km_per_s": 3.5, "lifetime_ps": 430, "percent_of_heat": 3.2}, {"branch": 1, "at": "q = (0, 0, 1/5)", "equivalent_wavevectors": 2, "frequency_cm-1": 26, "speed_km_per_s": 3.4, "lifetime_ps": 330, "percent_of_heat": 3.2}, {"branch": 2, "at": "q = (1/9, 1/7, 1/5)", "equivalent_wavevectors": 8, "frequency_cm-1": 44, "speed_km_per_s": 3.4, "lifetime_ps": 110, "percent_of_heat": 3.1}, {"branch": 2, "at": "q = (1/9, 1/7, 0)", "equivalent_wavevectors": 4, "frequency_cm-1": 35, "speed_km_per_s": 3.5, "lifetime_ps": 190, "percent_of_heat": 3.1}, {"branch": 3, "at": "q = (0, 1/7, 0)", "equivalent_wavevectors": 2, "frequency_cm-1": 52, "speed_km_per_s": 6.7, "lifetime_ps": 79, "percent_of_heat": 3.0}], "heat_capacity_weighted_anharmonic_linewidth_percent_of_frequency": 1.6, "cubic_forces_at_classical_thermal_displacements_percent_of_harmonic": 18, "four_phonon_percent_of_heat_carrying_phonons_scattering": 5, "tunnelling_percent_of_conductivity": 2}, "ground_state": {"method": "r²SCAN+U", "program": "dft", "energy_above_hull_meV_per_atom": 52, "magnetic_order": "antiferromagnetic"}, "notes_on_the_results": {"notes": ["The force constants were fitted to the forces in 50 randomly displaced supercells, without the long-range forces of Born charges, which couldn't be calculated.", "The conductivity would be 5% higher without four-phonon scattering, and unchanged in the relaxation-time approximation.", "Our own correction for the longest sound waves, which phono3py's mesh samples poorly, gives 18% of the conductivity.", "The grains' walls are taken to scatter every phonon. The conductivity in grains includes 0.37 W/(m K) of tunnelling, which was calculated again with the walls' scattering added to the modes' widths. The values by axis within one grain include tunnelling.", "By the fitted force constants, the lowest optical mode at Γ is 92 cm⁻¹, with 71% of its kinetic energy on In and 21% on Mn; and the lowest mode of the waves that double the cell, at q = (1/2, 0, 1/2), is 85 cm⁻¹, with 79% of its kinetic energy on In. A mode can be low because its atoms are heavy, so these shares needn't show which atom is held most loosely.", "A separate calculation of its harmonic spectrum, by frozen waves, found no imaginary mode at its own wavevectors."]}, "run_times": {"this_property": ["Drawing of randomly displaced supercells: 2 s on 4 vCPUs (AMD EPYC).", "r²SCAN+U single point, 54 runs (spin-polarised): from 26 s (84 atoms, 2×2×2 k-mesh) to 3.3 min (140 atoms, 12 k-points) on 16 vCPUs (Intel Xeon), summing to 69 min.", "PBEsol+U single point, 2 runs (28 atoms, 36 k-points, spin-polarised): 22 to 23 s each on 4 vCPUs (Intel Xeon).", "PBEsol+U single point, 2 runs (28 atoms, spin-polarised): 9 s (120 k-points) and 25 s (192 k-points) on 16 vCPUs (Intel Xeon).", "PBEsol+U search for the lowest filling of the orbitals (28 atoms, 8 k-points, spin-polarised, light settings): 21 s on 4 vCPUs (Intel Xeon).", "PBEsol+U relaxation (28 atoms, 72 k-points, spin-polarised, 5 steps): 14 s on 16 vCPUs (Intel Xeon).", "PBEsol+U single point with band energies, 2 runs (28 atoms, 120 k-points, spin-polarised): 9 s (bands at 4 k-points) and 43 s (bands at 102 k-points) on 16 vCPUs (Intel Xeon).", "phono3py and FourPhonon, phonon Boltzmann transport with three-phonon scattering and randomly sampled four-phonon processes, after a fit of force constants to given forces (14 atoms, 630 three-phonon q-points): 4.4 min on 16 vCPUs (Intel Xeon).", "Together these used 20 vCPU-hours."]}}